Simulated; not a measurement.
{"formula": "C4H9Br2NO2Pb2", "space_group": "P-1", "property": "band gap under pressure", "method": {"name": "r²SCAN+rVV10, from cells of slightly less and more volume with the shape and atoms relaxed, at 0 K", "program": "dft", "known_error": "In our tests of r²SCAN on nine mostly stiff crystals without moments, the gap's dE/d ln V was on average 1.0 eV from the measured one and its dE/dP 7 meV per GPa, though a soft crystal's error per GPa can be many times that."}, "notes": ["The slopes leave out spin–orbit coupling, which can change them.", "The remaining notes are on the crystal's structure and ground state.", "The gap in r²SCAN+rVV10 is typically 20 to 30% too narrow, by our tests.", "With spin–orbit coupling a gap in r²SCAN+rVV10 is usually too narrow, so it needn't be nearer the real one than the gap without."], "caution": "The crystal's structure or ground state is in some doubt; see the notes after the results.", "values": {"gap_slope_with_pressure_meV_per_GPa": -172, "gap_slope_with_log_volume_eV": 2.82, "least_direct_gap_slope_with_log_volume_eV": 2.19, "hydrostatic_bulk_modulus_GPa": 16.3}, "structure": {"cell": {"a": 9.224, "b": 9.307, "c": 12.993, "alpha": 87.01, "beta": 69.67, "gamma": 81.32}, "sites": [["N", "2i", 0.2133, 0.1693, 0.3948], ["N", "2i", 0.2674, 0.7185, 0.0444], ["H", "2i", 0.0074, 0.6108, 0.0222], ["H", "2i", 0.0365, 0.1092, 0.3496], ["H", "2i", 0.0498, 0.6627, 0.7186], ["H", "2i", 0.0579, 0.444, 0.8393], ["H", "2i", 0.1095, 0.4169, 0.2863], ["H", "2i", 0.0954, 0.7423, 0.8991], ["H", "2i", 0.1706, 0.6133, 0.1905], ["H", "2i", 0.1948, 0.1617, 0.2374], ["H", "2i", 0.2161, 0.0659, 0.4242], ["H", "2i", 0.2302, 0.4974, 0.074], ["H", "2i", 0.2534, 0.7923, 0.7878], ["H", "2i", 0.3407, 0.5939, 0.8979], ["H", "2i", 0.3444, 0.3988, 0.2567], ["H", "2i", 0.3632, 0.7167, 0.0668], ["H", "2i", 0.4317, 0.1407, 0.266], ["H", "2i", 0.4287, 0.7523, 0.8919], ["H", "2i", 0.4368, 0.1566, 0.4004], ["H", "2i", 0.5043, 0.3773, 0.303], ["Pb", "2i", 0.0939, 0.3299, 0.5565], ["Pb", "2i", 0.1001, 0.9551, 0.1089], ["Pb", "2i", 0.3153, 0.1249, 0.8059], ["Pb", "2i", 0.3203, 0.6517, 0.4885], ["C", "2i", 0.0091, 0.633, 0.1038], ["C", "2i", 0.0302, 0.3385, 0.3274], ["C", "2i", 0.12, 0.1869, 0.3226], ["C", "2i", 0.1746, 0.6065, 0.1058], ["C", "2i", 0.2015, 0.7939, 0.8778], ["C", "2i", 0.3184, 0.7078, 0.9242], ["C", "2i", 0.3747, 0.1988, 0.3446], ["C", "2i", 0.3821, 0.3604, 0.3262], ["O", "2i", 0.0543, 0.616, 0.5628], ["O", "2i", 0.0589, 0.2224, 0.8649], ["O", "2i", 0.1607, 0.9399, 0.9164], ["O", "2i", 0.2885, 0.4386, 0.4221], ["Br", "2i", 0.2369, 0.992, 0.6213], ["Br", "2i", 0.2615, 0.8121, 0.3085], ["Br", "2i", 0.3398, 0.2155, 0.009], ["Br", "2i", 0.3368, 0.4176, 0.6786]], "relaxed_in": "r²SCAN+rVV10", "starting_structure": "a measured one from the Crystallography Open Database"}, "ground_state": {"method": "r²SCAN+rVV10", "program": "dft", "energy_above_hull_meV_per_atom": 130, "band_gap_eV": 3.44, "band_gap_with_spin_orbit_eV": 3.04, "magnetic_order": "none"}, "notes_on_the_results": {"notes": ["With 2% less and more volume (steps of 0.02 in ln V), and the shape and atoms relaxed, the pressure changes by +0.35 and −0.30 GPa, which is a bulk modulus of 16.3 GPa. Each 1% of volume changes a by 0.49%, b by 0.23% and c by 0.45%, and the angles too.", "The r²SCAN+rVV10 gap changes by −58 meV when squeezed and by +54 meV when stretched, so dE/d ln V is 2.82 eV and dE/dP is −172.4 meV per GPa.", "The least direct gap changes by −45 meV when squeezed and by +43 meV when stretched, so its dE/d ln V is 2.19 eV and its dE/dP is −134.3 meV per GPa.", "The remaining notes are on the crystal's structure and ground state.", "The ground state's band edges weren't searched for again with spin–orbit coupling, so its gap with that may be too wide."]}, "run_times": {"this_property": ["r²SCAN+rVV10 relaxation in a fixed cell, 11 runs (80 atoms, 48 k-points): from 29 s (1 step) to 4.5 min (5 steps) on 16 vCPUs, summing to 24 min.", "r²SCAN+rVV10 single point with band energies, 3 runs (80 atoms, 12 k-points): from 22 s to 50 s (both of those: bands at 29 k-points) on 16 vCPUs, summing to 99 s.", "Together these used 6.8 vCPU-hours."]}}